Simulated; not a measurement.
{"property": "how strain changes a hop's barrier", "host": "anatase TiO2", "formula": "TiO2", "defect": "an interstitial Ca", "symbol": "Ca_i", "method": "Plane-wave PAW DFT, in a supercell of 162 sites with one k-point away from Γ, Gaussian smearing of 0.01 eV and no symmetry, at 0 K and without vibrations, dispersion or spin–orbit coupling. The starts are the lowest form and the highest saddle of the lowest path for long-range travel that a search with elastic bands had found in r²SCAN, without strain and with an older build. r²SCAN relaxed the atoms to 0.005 eV/Å without strain, and to 0.01 at each strain of the series. The saddle, to twice those forces, came from a minimum-mode search that tested its curvature and order once but not its ends, and was mostly followed by relaxations across that mode and our own Newton steps along it. HSE06 and PBEsol each moved the atoms again, without strain. Each method has its own lattice and elastic constants, and its cutoff's middle is 570 eV in r²SCAN, 510 eV in HSE06 and 510 eV in PBEsol. Each relaxed cell was searched for lower electronic states. A strained one starts from the unstrained structure and magnetic order, so another form may come lower under strain. Dipoles come from the stress less the perfect supercell's, averaged over the defect's own symmetry. Charged formation energies have Kumagai and Oba's correction, with r²SCAN's static permittivity and its slope in the strain. Their dipoles take the band edge's own slope, in place of the program's estimated offset. A barrier is a plain difference of energies.", "known_error": "This kind missed its check against measurements. The main methods missed five measured migration volumes, all small, by 93% of their mean size on average. Only one was in a host with a gap, germanium, where r²SCAN has the right sign but over twice the size. No saddle's anisotropy was checked. A migration volume can depend on the supercell's size, mostly in oxides and Ge. In r²SCAN a larger supercell changed 13 of 77 migration volumes by over 10% and 0.5 Å³, with a median of 19% among those. Ten of them were among the 32 in oxides, and two among the five in Ge.", "definitions": "Strain and stress are positive in tension. The conventional cell's a lies along x and its b in the plane of x and y, and tensors are listed as xx, yy, zz, yz, xz and xy. The elastic dipole is minus the formation energy's slope in the strain, with the atoms' chemical potentials fixed. The relaxation volume is that energy's slope in the pressure, where 1 Å³ is 6.24 meV/GPa. It's the crystal's change of volume at a fixed number of sites. An atom's listed neighbours are only its nearest, and may leave out bonds that are over about a tenth longer. A charged defect's values depend on where its electrons go, and have the Fermi level tied to the valence band's top unless they name the conduction band. Where a strain splits either edge, dipoles and slopes take its mean. The barrier is the saddle's energy over the lowest form's, which needn't lie beside it, and leaves out the defect's formation. The migration dipole is the saddle's less the mean over the lowest form's orientations, and a positive migration volume means that pressure raises the barrier. Under biaxial strain the crystal is a film on the named plane with a free face, and under uniaxial stress a bar along the named direction with free sides, both by linear elasticity. Slopes are for the printed orientation under each equivalent plane or direction. The series takes at each sign the one that lowers the energy most, as if the defect could turn, and does so for the form and the saddle separately, so it gives the easiest copy of this hop, which needn't be enough for long-range travel. The barrier's slopes hold only while a strain splits the lowest form's orientations by less than kT.", "notes": ["This host's static permittivity grows quickly under tension, and its inverse is extrapolated linearly, so charged states' values there are less sure.", "Another form lay within 0.15 eV of the lowest, and could fall below it under strain.", "This charge needn't be the stable one at a given Fermi level.", "At a biaxial strain of -2% in r²SCAN, the lowest form may have changed its form, as an atom moved 0.34 Å.", "At a biaxial strain of +2% in r²SCAN, the lowest form may have changed its form, as an atom moved 0.31 Å."], "host_crystal": {"space_group": "I4_1/amd", "a_b_c_Å": {"r²SCAN": [3.777, 3.777, 9.581], "HSE06": [3.759, 3.759, 9.586], "PBEsol": [3.77, 3.77, 9.553]}, "volume_per_atom_Å3": {"r²SCAN": 11.39, "HSE06": 11.29, "PBEsol": 11.31}, "bulk_modulus_GPa": {"r²SCAN": 189, "HSE06": 201, "PBEsol": 181}, "elastic_constants_in_r²SCAN_GPa": {"C11": 363, "C12": 159, "C13": 152, "C33": 209, "C44": 51, "C66": 65}, "band_gap_eV": {"r²SCAN": 2.52, "HSE06": 3.71, "PBEsol": 2.1}, "gap_under_pressure_meV_per_GPa": {"r²SCAN": -3.4, "HSE06": -1.3, "PBEsol": -7.5}}, "lowest_form": {"charge": 2, "net_spin_μB": 0, "structure_in_r²SCAN": {"point_group_within_0.1_Å": "mm2", "in_words": "One Ca lies between the sites, with 5 O at 2.15 to 2.18 Å and 6 Ti at 2.78 to 2.95 Å.", "nearest_atoms_Å": ["Ca 0.00 0.00 0.00", "O -2.11 0.03 -0.40", "O 2.12 0.03 -0.40", "O 0.00 -1.85 -1.14", "O 0.01 0.04 2.18", "O 0.00 1.88 -1.12", "Ti -2.10 0.03 1.83", "Ti 2.11 0.03 1.83", "Ti -2.07 -1.92 -0.79", "Ti 2.07 -1.92 -0.78", "Ti 2.04 1.98 -0.76", "Ti -2.05 1.97 -0.77"]}, "Bader_charges_and_volumes_in_r²SCAN": "Ca +1.48 e and 10.1 Å³; the perfect host's O -1.19 e and 13.6 Å³; the perfect host's Ti +2.37 e and 6.9 Å³", "elastic_dipole_eV": {"r²SCAN": [33.8, 8.3, 17.0, 0.0, 0.0, 0.0], "HSE06": [35.0, 9.0, 17.1, 0.0, 0.0, 0.0], "PBEsol": [31.8, 8.1, 16.0, 0.0, 0.0, 0.0]}, "relaxation_volume_Å3": {"r²SCAN": 15.6, "HSE06": 15.2, "PBEsol": 15.2}, "relaxation_volume_with_the_Fermi_level_at_the_conduction_band_Å3": {"r²SCAN": 14.5, "HSE06": 14.7, "PBEsol": 12.8}}, "saddle": {"charge": 2, "net_spin_μB": 0, "structure_in_r²SCAN": {"point_group_within_0.1_Å": "2/m", "in_words": "One Ca lies between the sites, with 2 O at 2.09 Å, 4 O at 2.25 to 2.26 Å and 4 Ti at 2.73 to 2.74 Å. The host's other largest moves are Ti by 0.31 Å, Ti by 0.31 Å, Ti by 0.30 Å and Ti by 0.30 Å.", "nearest_atoms_Å": ["Ca 0.00 0.00 0.00", "O -0.01 1.17 -1.73", "O 0.01 -1.17 1.73", "O -1.91 0.91 0.79", "O 1.91 -0.91 -0.79", "O 1.91 0.91 0.79", "O -1.91 -0.91 -0.79", "Ti -2.14 -1.04 1.33", "Ti 2.14 1.04 -1.33", "Ti -2.15 1.04 -1.33", "Ti 2.15 -1.04 1.33"]}, "Bader_charges_and_volumes_in_r²SCAN": "Ca +1.48 e and 10.0 Å³", "elastic_dipole_eV": {"r²SCAN": [39.6, 10.9, 21.3, -1.8, 0.0, 0.0], "HSE06": [41.0, 11.7, 21.9, -1.8, 0.0, 0.0], "PBEsol": [37.4, 10.5, 20.1, -1.5, 0.0, 0.0]}, "relaxation_volume_Å3": {"r²SCAN": 19.1, "HSE06": 18.8, "PBEsol": 18.8}, "relaxation_volume_with_the_Fermi_level_at_the_conduction_band_Å3": {"r²SCAN": 18.0, "HSE06": 18.4, "PBEsol": 16.4}}, "hop": {"largest_moves_between_its_ends": "Ca by (0.0, 1.9, 1.0) Å", "barrier_eV": {"r²SCAN": 0.79, "HSE06": 0.77, "PBEsol": 0.77}, "migration_dipole_eV": {"r²SCAN": [18.5, -10.2, 4.2, -1.8, 0.0, 0.0], "HSE06": [19.0, -10.3, 4.7, -1.8, 0.0, 0.0], "PBEsol": [17.4, -9.4, 4.1, -1.5, 0.0, 0.0]}, "migration_volume_Å3": {"r²SCAN": 3.6, "HSE06": 3.7, "PBEsol": 3.6}, "slopes_of_the_barrier": {"meV_per_%_of_biaxial_strain": {"(0 0 1)": {"r²SCAN": -21, "HSE06": -21, "PBEsol": -18}}, "meV_per_%_of_strain_under_uniaxial_stress": {"[1 0 0]": {"r²SCAN": -179, "HSE06": -185, "PBEsol": -165}, "[0 1 0]": {"r²SCAN": 162, "HSE06": 168, "PBEsol": 150}}}, "classical_rates_with_an_assumed_prefactor_of_1e13_per_s": {"at_400_°C": {"log10_of_hops_per_s": {"r²SCAN": 7.1, "HSE06": 7.2, "PBEsol": 7.3}, "factor_at_1_GPa_of_pressure": {"r²SCAN": 0.68, "HSE06": 0.68, "PBEsol": 0.68}, "range_of_the_methods_in_decades": 0.1}}}, "agreement_of_the_methods": "Each of the defect's volumes and slopes has 3 methods. Of the 8 that aren't close to zero, they agree on every sign, and their range is a median 11% of the largest size.", "series_in_r²SCAN": {"hydrostatic_pressure": {"volume_change_%": [-1.5, 0.0, 1.5], "pressure_GPa": [2.9, 0.0, -2.78], "lowest_form": {"mean_distance_from_Ca_to_its_5_nearest_O_Å": [2.157, 2.166, 2.177]}, "saddle": {"mean_distance_from_Ca_to_its_6_nearest_O_Å": [2.191, 2.2, 2.209]}, "barrier_eV": [0.849, 0.786, 0.723]}, "biaxial_strain_on_(0 0 1)": {"strain_%": [-2.0, -1.0, 0.0, 1.0, 2.0], "stress_GPa": [-5.89, -2.97, 0.0, 3.04, 6.17], "volume_change_per_unit_strain": 0.54, "lowest_form": {"mean_distance_from_Ca_to_its_5_nearest_O_Å": [2.231, 2.191, 2.166, 2.16, 2.167]}, "saddle": {"mean_distance_from_Ca_to_its_6_nearest_O_Å": [2.196, 2.196, 2.2, 2.205, 2.211]}, "barrier_eV": [1.005, 0.844, 0.786, 0.793, 0.855]}, "uniaxial_stress_along_[1 0 0]_unless_another_is_named": {"strain_%": [-1.0, 0.0, 1.0], "stress_GPa": [-2.46, 0.0, 2.42], "volume_change_per_unit_strain": 0.22, "lowest_form": {"direction": ["[0 1 0]", null, "[1 0 0]"], "mean_distance_from_Ca_to_its_5_nearest_O_Å": [2.178, 2.166, 2.166]}, "saddle": {"direction": ["[0 1 0]", null, "[1 0 0]"], "mean_distance_from_Ca_to_its_6_nearest_O_Å": [2.202, 2.2, 2.205]}, "barrier_eV": [0.785, 0.786, 0.761]}}, "run_times": ["r²SCAN relaxation and search for lower states of the perfect supercell, in the DFT code (162 atoms): 199 s on 8 vCPUs (AMD EPYC).", "r²SCAN relaxation and search for lower states, in the DFT code (163 atoms): 334 s on 8 vCPUs (AMD EPYC 9755).", "r²SCAN relaxations and searches for lower states under strain of the perfect supercell, in the DFT code, 4 runs (162 atoms): 384 to 749 s each on 8 vCPUs (AMD EPYC).", "r²SCAN relaxations and searches for lower states under strain, in the DFT code (163 atoms): 3,006 s on 8 vCPUs (AMD EPYC 9755).", "r²SCAN saddle search and search for lower states, in the DFT code (163 atoms): 1,169 s on 8 vCPUs (AMD EPYC 9755).", "r²SCAN saddle searches and searches for lower states under strain, in the DFT code (163 atoms): 2,684 s on 8 vCPUs (AMD EPYC 9755).", "HSE06 relaxation and search for lower states of the perfect supercell, in the DFT code (162 atoms): 39 s on one H200.", "HSE06 relaxation and search for lower states, in the DFT code (163 atoms): 38 s on one H100.", "HSE06 saddle search and search for lower states, in the DFT code (163 atoms): 40 s on one H100.", "PBEsol relaxation and search for lower states of the perfect supercell, in the DFT code (162 atoms): 100 s on 8 vCPUs (AMD EPYC).", "PBEsol relaxation and search for lower states, in the DFT code (163 atoms): 185 s on 8 vCPUs (AMD EPYC 9755).", "PBEsol saddle search and search for lower states, in the DFT code (163 atoms): 180 s on 8 vCPUs (AMD EPYC 9755)."]}